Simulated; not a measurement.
{"formula": "Ag2PbBiF8", "space_group": "P-1", "property": "electric field gradients and quadrupole couplings", "method": {"name": "r²SCAN", "program": "dft", "known_error": "In our tests on 74 crystals, none a known magnet or with a U, 83 quadrupole couplings lay typically 10% from the measured ones, but small ones can be far off, and in four salts with nearly degenerate d orbitals Fe's Mössbauer splittings were mostly 1.6 to 3 times too large."}, "notes": ["The gradients are for atoms at rest. Vzz is the tensor's principal value of largest size. A coupling is the size of eQVzz/h, for the isotope's tabulated quadrupole moment Q (Stone, IAEA, INDC(NDS)-0833, 2021, and for Bi arXiv:2503.19488). A site's number counts its element's sites in the structure's order. The gradients are calculated with harder PAW data than usual, which can change the gradients at elements other than Bi by about a tenth.", "Spin–orbit coupling is left out, which can move the gradients at and beside Pb and Bi. In our tests it moved some heavy elements' by next to nothing, and Bi's in Bi₂Se₃ by over half.", "The gradients are those of the magnetic state, whose order, uneven filling of the orbitals or slight distortion can give a site a gradient or an asymmetry that the structure's symmetry forbids. Where it makes a site's atoms differ, the largest is given. An NQR line leaves out the hyperfine field of that order, which would split it.", "The remaining notes are on the crystal's structure and ground state.", "Without a U, r²SCAN can turn an insulating oxide or halide with moments into a metal.", "r²SCAN can give a metal moments that are too large, or that the real one lacks, and can choose the wrong order."], "caution": "Some of these results are doubtful; see the notes after them.", "values": {"sites": {"Ag": {"Vzz_1e21_V_per_m2": -5.72, "asymmetry": 0.99}, "Pb": {"Vzz_1e21_V_per_m2": -7.81, "asymmetry": 0.36}, "Bi": {"Vzz_1e21_V_per_m2": -13.2, "asymmetry": 0.4, "Vzz_axis": "at 29° to its shortest bond (to F)", "isotope": "209Bi", "quadrupole_coupling_size_MHz": 134, "highest_NQR_line_MHz": 22.1}, "F1": {"Vzz_1e21_V_per_m2": -3.57, "asymmetry": 0.89}, "F2": {"Vzz_1e21_V_per_m2": 5.51, "asymmetry": 0.52}, "F3": {"Vzz_1e21_V_per_m2": -4.61, "asymmetry": 0.43}, "F4": {"Vzz_1e21_V_per_m2": 5.81, "asymmetry": 0.35}}}, "structure": {"cell": {"a": 4.062, "b": 5.643, "c": 8.095, "alpha": 85.46, "beta": 90.11, "gamma": 86}, "sites": [["Ag", "2i", 0.4889, 0.494, 0.2466], ["Pb", "1a", 0, 0, 0], ["Bi", "1b", 0, 0, 0.5], ["F", "2i", 0.0386, 0.7556, 0.749], ["F", "2i", 0.0404, 0.7499, 0.2853], ["F", "2i", 0.4708, 0.2337, 0.4767], ["F", "2i", 0.4694, 0.2603, 0.9764]], "relaxed_in": "r²SCAN", "starting_structure": "a calculated one from the Alexandria database"}, "ground_state": {"method": "r²SCAN", "program": "dft", "energy_above_hull_meV_per_atom": 38, "magnetic_order": "ferromagnetic"}, "notes_on_the_results": {"notes": ["By Löwdin's projections, Bi's p orbital along the axis of Vzz holds 0.43 electrons, and the two across it 0.41 each on average. These counts move charge from anions to cations, so they compare only between sites with like neighbours, and to about 0.03 electron. In our tests an imbalance of under 0.2 electron followed the gradient poorly.", "At Ag, Pb, F1, F2, F3 and F4, a coarser mesh of k-points may change the gradient by up to a quarter, or by 0.04 × 10²¹ V/m² where it is small.", "Where the asymmetry is near 1, Vzz's sign and axis say little.", "The remaining notes are on the crystal's structure and ground state.", "The ground state's Fermi level lies about 0.1 eV below a gap of about 2.9 eV, with 1 hole between them for every 12 atoms."]}, "run_times": {"this_property": ["r²SCAN single point with electric field gradients, 2 runs (12 atoms, spin-polarised, 800 eV cutoff): 3.4 min (480 k-points) and 8.9 min (1,056 k-points) on 16 vCPUs (Intel Xeon).", "r²SCAN single point (12 atoms, 560 k-points, spin-polarised): 2.7 min on 16 vCPUs (Intel Xeon).", "Together these used 4.0 vCPU-hours."]}}